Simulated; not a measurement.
{"step": "Al(acac)I* → AlI* + acac*", "abbreviations": {"acac": "acetylacetonate, C5H7O2"}, "face": "Ni₂Al₃(10-11)", "about": "Part of a network of reactions for the thermal atomic layer deposition of Ni2Al3 on itself. The slab was cut from the crystal at rev-vdW-DF2's lattice (a = 4.023, c = 4.895 Å), and is 8.5 Å thick, with its lowest 56% of atoms held and Al outermost. In rev-vdW-DF2 it had the lowest surface energy of 27 endings of 9 low-index faces that aren't polar, each in its smallest cell, at chemical potentials midway between those of the film's equilibria with its two neighbouring solids. In rev-vdW-DF2's tests of this slab with Cl, CO and an adatom, a finer k-mesh than the energies' moved an energy of adsorption by up to 0.01 eV (0.9%), a wider cell (where the site was the same) by 0.01 eV (0.9%), and more held layers by 0.04 eV (2.9%), where the percentages are of those energies' mean size.", "method": "Plane-wave PAW DFT in our DFT code. rev-vdW-DF2 made the structures and vibrations, from starts that learned potentials proposed, and r²SCAN+rVV10, optB88-vdW and RPBE are single points on those structures. optB88-vdW is close kin to rev-vdW-DF2, so their agreement shows little, and RPBE has no dispersion, so it binds large fragments too weakly. A star marks what is adsorbed. Each fragment is alone in its cell on a clean face, where a film that grows is crowded and rough. Energies are electronic, with no zero-point energy unless they say so. The slab is Al60Ni30, with its lowest 50 atoms held, in a cell of 1.21 nm² by 27.5 Å, with a dipole correction. Its k-mesh is 2×2 shifted for structures and 3×3 for energies, which are extrapolated from a Gaussian smearing of 0.2 eV. Each energy had a search for lower electronic states. rev-vdW-DF2's also tested for a magnet, and the other methods have spin only where it found one. Wavenumbers are with the slab held still, so by the reduced mass the stretch of a bond to one of its atoms is too low, by up to about half where that atom is much the lighter. Reactants and products are each at their lowest found, and apart, from runs that aren't among those timed here. Atoms count as bonded within 1.22 times the sum of their covalent radii plus 0.1 Å, and hollows of different stacking aren't told apart.", "search": "The learned potential PET-MAD began 32 scans, and refined the lowest, which it also tried at 24 other places. Another learned potential climbed from 32 copies of the lowest tops. DFT tried 3 of the lowest paths, and a lower one may exist. Moves between sites and conformers are taken to be faster than the step. One calculator jumped between all these structures, which is the likely cause of any warning on its trajectory's energy.", "known_errors": ["Against 15 barriers of small molecules on Ru, Rh, Ir and NiAl, derived from measurements (three are those of functionals that match molecular beams, one of them RPBE), the mean absolute error was 0.41 eV (46% of the mean size) in rev-vdW-DF2, 0.50 (55%) in r²SCAN+rVV10, 0.35 (39%) in optB88-vdW and 0.16 (18%) in RPBE. On average rev-vdW-DF2 put the 7 from the gas 0.56 eV (77%) too low, the 5 splittings on the surface 0.29 eV (31%) too low and the 3 recombinations 0.28 eV (22%) too high. In rev-vdW-DF2, 29 differences between them of over 0.2 eV (0.87 on average) were 58% off, and 86% had the right sign. So rev-vdW-DF2 missed our pass mark (0.2 eV and 25%, with differences under 50% off and 85% right in sign). RPBE met it. Trends between faces are barely tested. No measured case had a halogen, a precursor or a large ligand, or was on Mo or a silicide.", "In all 26 whole reactions that were checked against tabulated enthalpies (of metal halides, carbonyls and RuO₄), all four methods put the way from the gaseous precursor to the film too far uphill, by a mean 1.6 to 1.9 eV a molecule (47% to 57% of the mean size). Their spread doesn't show this error, and how it's shared among the steps is unknown.", "A random 162 steps were searched again on PET-MAD alone, about three times as hard and from another seed. In rev-vdW-DF2 its top was over 0.1 eV lower (about 14% of a typical barrier) in 24, and that much higher in 11. Only 10 of the lower ones were converged saddles that lead to the products, and those were at most 0.5 eV lower.", "As a test of the program alone, VASP made r²SCAN+rVV10 single points on the same structures for 1099 steps of smaller fragments without spin. Its barriers differed from our DFT code's by a mean 0.004 eV (0.6% of their mean size), and by at most 0.03."], "outcome": "The top is a saddle that was converged on DFT's forces, with a negative curvature along its mode. DFT relaxations from its two sides gave the structures before and after it. Those could stop at 0.05 eV/Å, so either may be a shelf and no true minimum.", "top_above_the_reactants_eV": {"rev-vdW-DF2": 1.02, "r²SCAN+rVV10": 1.21, "optB88-vdW": 1.09, "RPBE": 0.86, "range": "0.35 eV, 33% of their mean size (0.19 eV without RPBE)"}, "reaction_energy_eV": {"rev-vdW-DF2": 0.17, "r²SCAN+rVV10": 0.23, "optB88-vdW": 0.26, "RPBE": -0.25, "range": "0.51 eV, 224% of their mean size (0.09 eV without RPBE)", "signs": "differ, but only by RPBE's"}, "rates": {"about": "By transition-state theory, at kT/h over the highest in free energy of the top and the two sides, with no tunnelling, diffusion or count of equivalent paths. Where two fragments meet, a constant is per site, and is to be multiplied by both coverages. The adsorbate's atoms vibrate harmonically on a rigid slab, with imaginary modes and those under 50 cm⁻¹ raised to that, which understates the entropy of what is loosely bound.", "°C": [200, 300, 400], "forward": {"rev-vdW-DF2_zero_point_change_to_the_top_eV": 0.0, "rev-vdW-DF2_prefactor_over_the_top_at_300_°C_per_s": "4.0e+13", "log10_rate_constant_per_s": {"rev-vdW-DF2": [2.8, 4.7, 6.1], "r²SCAN+rVV10": [0.7, 3.0, 4.7], "optB88-vdW": [1.9, 4.0, 5.5], "RPBE": [4.5, 6.1, 7.3], "range": [3.8, 3.1, 2.6], "range_without_RPBE": [2.1, 1.7, 1.4]}}, "backward": {"rev-vdW-DF2_zero_point_change_to_the_top_eV": -0.02, "rev-vdW-DF2_prefactor_over_the_top_at_300_°C_per_s": "4.7e+12", "log10_rate_constant_per_s": {"rev-vdW-DF2": [3.9, 5.5, 6.6], "r²SCAN+rVV10": [2.5, 4.3, 5.6], "optB88-vdW": [4.0, 5.6, 6.6], "RPBE": [1.2, 3.2, 4.6], "range": [2.8, 2.4, 2.0], "range_without_RPBE": [1.5, 1.3, 1.0]}}}, "in_rev-vdW-DF2": {"apart": {"Al(acac)I*": "C to 1 Al (×2); O to 1 Al (×2)", "AlI*": "Al to 4 Al", "acac*": "O to 1 Al; C to 1 Al (×2); O to 2 Al"}, "along_the_path": {"before": {"eV_against_the_top_on_the_structures_mesh": -0.59, "parting_Al1–O7_Å": 1.86, "bonded": "Al to 3 Al; C to 1 Al; O to 1 Al (×2)"}, "top": {"eV_against_the_top_on_the_structures_mesh": 0.0, "parting_Al1–O7_Å": 1.99, "bonded": "Al to 4 Al; C to 1 Al (×2); O to 1 Al (×2)"}, "after": {"eV_against_the_top_on_the_structures_mesh": -0.88, "parting_Al1–O7_Å": 4.96, "bonded": "Al to 4 Al; C to 1 Al (×2); O to 2 Al; O to 1 Al"}}, "at_the_top": {"bonds_to_the_slab_Å": {"Al1–Al(s)": [2.63, 2.77, 2.94, 2.98], "C6–Al(s)": [2.1], "O7–Al(s)": [1.86], "C8–Al(s)": [2.39], "O15–Al(s)": [1.86]}, "own_bonds_Å": {"C2–C6": 1.52, "Al1–O7": 1.99, "C6–O7": 1.5, "C6–C8": 1.51, "C8–C10": 1.4, "C10–C11": 1.49, "C10–O15": 1.32, "Al1–I16": 2.55}, "bader_charge_e": -2.27, "bader_charges_e": {"Al1": 0.99, "C2": 0.01, "C6": -0.17, "O7": -1.46, "C8": -0.33, "C10": 0.63, "C11": 0.02, "O15": -1.35, "I16": -0.72}, "work_function_eV": {"clean": 3.87, "with_it": 4.24}, "largest_move_of_a_slab_atom_Å": 0.43, "wavenumbers_cm-1": "59i 26 34 83 91 112 119 139 160 190 199 226 256 271 299 333 366 404 458 483 521 581 706 716 822 881 936 979 995 1001 1061 1115 1185 1329 1343 1351 1404 1411 1416 1431 1489 2904 2904 2973 2974 2989 3038 3045", "structure_Å": "Al1 0.00 0.00 2.10; C2 -2.89 -2.36 2.94; H3 -3.89 -2.73 3.21; H4 -2.43 -1.91 3.83; H5 -2.28 -3.23 2.63; C6 -3.00 -1.37 1.79; O7 -1.61 -0.94 1.40; C8 -3.80 -0.15 2.20; H9 -4.70 -0.41 2.76; C10 -3.30 1.13 2.44; C11 -4.02 2.11 3.30; H12 -3.37 2.37 4.16; H13 -4.19 3.05 2.74; H14 -4.98 1.72 3.68; O15 -2.21 1.60 1.87; I16 -0.16 0.08 4.64; Al(s) -0.91 -1.76 -0.12; Al(s) 1.61 -0.92 0.23; Al(s) -1.83 1.15 0.11; Al(s) 0.89 1.82 0.22; Al(s) -3.81 -2.24 0.06; Al(s) -4.69 0.45 0.06"}}, "run_times": ["a search for a fragment's poses with the learned potential PET-MAD (106 atoms): 2,128 s on 16 vCPUs (Intel Xeon).", "a search for a step's saddles with the learned potential PET-MAD (106 atoms): 1,170 s on 16 vCPUs (Intel Xeon).", "rev-vdW-DF2 search for a saddle and its ends in our DFT code, with the learned potential PET-MAD choosing the steps, 2 runs (106 atoms): 876 to 1,821 s each on 16 vCPUs (Intel Xeon).", "rev-vdW-DF2 relaxation of a slab in our DFT code (90 atoms): 31 s on 16 vCPUs (AMD EPYC).", "rev-vdW-DF2 single point on a slab in our DFT code, with a search for lower electronic states, 3 runs (90 to 106 atoms): 22 to 587 s each on 16 vCPUs (AMD EPYC, Intel Xeon).", "r²SCAN+rVV10 single point on a slab in our DFT code, with a search for lower electronic states, 2 runs (90 to 106 atoms): 209 to 385 s each on 16 vCPUs (Intel Xeon).", "optB88-vdW single point on a slab in our DFT code, with a search for lower electronic states, 2 runs (90 to 106 atoms): 123 to 226 s each on 16 vCPUs (Intel Xeon).", "RPBE single point on a slab in our DFT code, with a search for lower electronic states, 2 runs (90 to 106 atoms): 45 to 205 s each on 16 vCPUs (AMD EPYC, Intel Xeon).", "searches for saddles and their ends with a learned potential, and not DFT (106 atoms): 37 s on one shared H100.", "rev-vdW-DF2 force constants of an adsorbate by finite differences in our DFT code, 3 runs (106 atoms): 849 to 1,807 s each on 16 vCPUs (Intel Xeon)."]}